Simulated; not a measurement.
{"property": "binding energies and charge levels of a defect pair", "host": "wurtzite GaN", "formula": "GaN", "space_group": "P6_3mc", "defect": "Cd on a site of Ga next to Sn on a site of Ga", "symbol": "Cd_Ga–Sn_Ga", "method": "The defects' values and the gaps are calculated by DFT, and not measured. The main ones are the hybrid HSE06's, with r²SCAN's beside them where those were obtained. The program is the DFT code, a plane-wave PAW code, at 420 eV, with one mean-value k-point in each supercell. In every functional the cell is held at r²SCAN's lattice, and the host's sites and the distances between them are r²SCAN's. At each charge r²SCAN relaxed many starts in the small cell (sites, bonds made or broken, spins and random moves), and the best of those in the main cell. HSE06 then relaxed the best few at the charges that might be stable, with further starts where a carrier might settle on one atom. Charged cells have Kumagai and Oba's correction (Phys. Rev. B 89, 195205), by our own code, with the static permittivity. Band edges are the perfect crystal's in the same functional, a hybrid's from a coarse mesh plus r²SCAN's change to a fine one, and they aren't shifted to the measured gap. As a check of the size, r²SCAN's lowest structures were relaxed again in the large cell. There is no spin–orbit coupling, dispersion term or vibrational energy. Each run's spin is collinear and fixed. Open shells with no net spin were tried only on dangling bonds in a covalent crystal, or where some moments had turned over by themselves. Holes on separate anions were mostly tried only with parallel spins, so their net spin is undecided.", "known_error": "Against 60 measured levels of pairs, most of them in Si and none a deep one in an oxide, this method's HSE06 missed by 0.09 eV on average and by at most 0.42, so close levels or spins may be in the wrong order, and 14 of the 60 came out metastable or at or beyond a band's edge. Against 18 measured binding energies HSE06 missed by 0.21 eV on average and by at most 0.74, nearly always binding too strongly. Other functionals' values weren't checked against measurements. Levels in wide-gap oxides and nitrides are probably less sure, since they move with the share of exact exchange. The large cell moved about 95% of r²SCAN's levels and bindings by 0.09 eV or less, though it tends to move a layered host's further. Searching 61 defects again, with three times the random moves, found a lower state in HSE06 for 5 of them, by 0.2 to 0.5 eV, and at 7 of 183 stable charges.", "definitions": "The two parts are nearest neighbours of their kinds of site, and an interstitial lies beside its partner or on an atom beside it. A binding energy is the separate parts' energy less the pair's, so it's positive where they attract. At a fixed charge the parts share it in the cheapest way that their counted states allow, which may leave a hole (h⁺) or an electron (e⁻) to the crystal. At a given Fermi level each has its own stable charge, and electrons come and go at that level. A neutral defect is the lowest of its neutral state and its charged ones with their carriers given to the crystal, at the band's edge or self-trapped. Each charge has the lowest sites, shape and spin that were found for it, so a level may join states on unlike sites. Levels are thermodynamic. Stable charges, structures and unlabelled values are HSE06's. A level at or just beyond an edge is of a localised state, and may lie inside the real gap, above all where HSE06's is too narrow. Another functional's values are for the same charges, from its own valence band, and may lie outside its own gap. They're left out where no such state was obtained in it, or its lowest isn't counted. A state isn't counted if a carrier has over 30% of its weight spread on the far half of the atoms, so shallow, hydrogen-like levels are missing, and such a donor or acceptor shows as charged across the gap. Nor is one in which the host breaks down at an extreme charge, by joining its anions with more holes than the parts bring or by further atoms leaving their sites, though most that have a milder charge's shape do count, as do most pairs with v_O at +2. Such states weren't searched in full. A state's energy is its cell's less the perfect cell's, with its electrons exchanged at the valence band's top and no reservoir for its atoms. Its nearest atoms are in Å from its middle. An atom's moment is the spin in its share of the cell, which can be a neighbour's dangling bond's. A small v is a vacancy.", "notes_with_values_in_HSE06_unless_they_name_another_method": [], "band_gap_eV": {"HSE06": 3.2, "r2SCAN": 2.35}, "binding_energies": {"at_fixed_charge": [{"reaction": "Cd_Ga(0) + Sn_Ga(+1) → Cd_Ga–Sn_Ga(+1)", "binding_eV": {"HSE06": 0.08, "r2SCAN": 0.1, "r2SCAN_in_the_large_cell": 0.12}}, {"reaction": "Cd_Ga(-1) + Sn_Ga(+1) → Cd_Ga–Sn_Ga(0)", "binding_eV": {"HSE06": 0.45, "r2SCAN": 0.44, "r2SCAN_in_the_large_cell": 0.44}}], "by_fermi_level_in_HSE06": [{"fermi_level": "the valence band's top", "reaction": "Cd_Ga(0) + Sn_Ga(+1) → Cd_Ga–Sn_Ga(+1)", "binding_eV": {"HSE06": 0.08}}, {"fermi_level": "mid-gap", "reaction": "Cd_Ga(-1) + Sn_Ga(+1) → Cd_Ga–Sn_Ga(0)", "binding_eV": {"HSE06": 0.45}}, {"fermi_level": "the conduction band's bottom", "reaction": "Cd_Ga(-1) + Sn_Ga(+1) → Cd_Ga–Sn_Ga(0)", "binding_eV": {"HSE06": 0.45}}], "between_neutral_defects_in_HSE06": {"binding_eV": {"HSE06": 3.18}, "with_their_carriers_in_the_crystal": ["Sn_Ga(+1)"]}, "further_apart_in_r2SCAN": {"charge": 0, "about": "Some pairings beyond nearest neighbours, on the nearest pair's kinds of site, each relaxed once at its spin, with no search. A negative energy means that it's bound more strongly.", "pairings": [{"sites_apart_Å": 4.5, "energy_above_the_nearest_pair_eV": {"r2SCAN": 0.11}}, {"sites_apart_Å": 4.5, "energy_above_the_nearest_pair_eV": {"r2SCAN": 0.12}}]}}, "stable_charges_in_HSE06": [1, 0], "charge_transition_levels": [{"transition": "(+1/0)", "above_valence_band_eV": {"HSE06": 0.1, "r2SCAN": -0.1, "r2SCAN_in_the_large_cell": -0.09}, "below_conduction_band_in_HSE06_eV": 3.1}], "parts_alone": {"Cd_Ga": {"stable_charges_in_HSE06": [0, -1], "charge_transition_levels": [{"transition": "(0/-1)", "above_valence_band_eV": {"HSE06": 0.47, "r2SCAN": 0.24, "r2SCAN_in_the_large_cell": 0.23}, "below_conduction_band_in_HSE06_eV": 2.73}]}, "Sn_Ga": {"stable_charges_in_HSE06": [1], "charge_transition_levels": []}}, "states": [{"method": "HSE06", "charge": 2, "stable_for_fermi_levels_eV": null, "net_spin_μB": 2, "structure": "One Cd lies on a 4-fold site of Ga, with 4 N at 2.13 to 2.20 Å. One Sn lies on a 4-fold site of Ga, with 4 N at 2.02 to 2.05 Å. Those two atoms are 3.24 Å apart. Its largest moments, in μB, are 0.52 on N, 0.41 on N and 0.33 on N.", "energy_eV": {"HSE06": -6714.766}, "of_which_Kumagai_Oba_correction_eV": 0.908}, {"method": "HSE06", "charge": 1, "stable_for_fermi_levels_eV": [0.0, 0.1], "net_spin_μB": 1, "structure": "One Cd lies on a 4-fold site of Ga, with 4 N at 2.13 to 2.25 Å. One Sn lies on a 4-fold site of Ga, with 4 N at 2.02 to 2.05 Å. Those two atoms are 3.23 Å apart. Its largest moments, in μB, are 0.59 on N.", "energy_eV": {"HSE06": -6715.117}, "of_which_Kumagai_Oba_correction_eV": 0.307, "nearest_atoms": ["Cd -0.83 0.48 1.30", "Sn 0.83 -0.48 -1.30", "N 0.98 -0.57 0.72", "N 2.49 0.50 -1.96", "N 0.81 -2.40 -1.96", "N -0.86 0.50 -1.92", "N -2.56 -0.57 0.63", "N -0.78 2.50 0.63", "N -0.79 0.45 3.55"]}, {"method": "HSE06", "charge": 0, "stable_for_fermi_levels_eV": [0.1, 3.2], "net_spin_μB": 0, "structure": "One Cd lies on a 4-fold site of Ga, with 4 N at 2.16 to 2.20 Å. One Sn lies on a 4-fold site of Ga, with 4 N at 2.00 to 2.04 Å. Those two atoms are 3.27 Å apart.", "energy_eV": {"HSE06": -6715.018}, "of_which_Kumagai_Oba_correction_eV": 0, "nearest_atoms": ["Cd -0.82 0.47 1.33", "Sn 0.82 -0.47 -1.33", "N 0.99 -0.57 0.66", "N 2.49 0.50 -1.99", "N 0.81 -2.40 -1.99", "N -0.86 0.50 -1.97", "N -0.78 0.45 3.49", "N -2.56 -0.57 0.56", "N -0.78 2.50 0.57"]}], "search": {"charges_tried": [-2, -1, 0, 1, 2, 3, 4], "r2SCAN_relaxations_in_the_small_cell": 321, "r2SCAN_relaxations_in_the_main_cell": 20, "HSE06_relaxations": 8}, "host_crystal": {"lattice": "relaxed in r²SCAN", "primitive_cell_Å": ["3.1830 0.0000 0.0000", "-1.5915 2.7566 0.0000", "0.0000 0.0000 5.1833"], "atoms_Å": ["Ga 0.0000 1.8377 0.0001", "Ga 1.5915 0.9189 2.5917", "N 0.0000 1.8377 1.9530", "N 1.5915 0.9189 4.5447"], "static_permittivity_in_r2SCAN_xx_yy_zz": [9.6, 9.6, 10.6], "supercells": {"small": {"atoms": 72, "nearest_image_Å": 9.9}, "main": {"atoms": 156, "nearest_image_Å": 12.6, "matrix": [[3, -1, 1], [-2, -3, 2], [1, -2, -2]], "k_point": [0.23, 0.27, 0.25]}, "large": {"atoms": 312, "nearest_image_Å": 16.4}}}, "run_times": ["search of many r²SCAN relaxations, four at a time, in the small cell, 11 runs (72 atoms): 513 to 1,041 s each on 16 vCPUs (AMD EPYC).", "r²SCAN relaxation, in the main cell, 25 runs: 49 to 192 s each on 8 vCPUs (AMD EPYC).", "HSE06 band edges, in the primitive cell (4 atoms): 11 s on 32 vCPUs (AMD EPYC).", "r²SCAN band edges, in the primitive cell, 2 runs (4 atoms): 6 to 9 s each on 32 vCPUs (AMD EPYC).", "HSE06 relaxation, in the main cell, 9 runs: 6 to 18 s each on one H100.", "r²SCAN relaxation, in the large cell: 58 s on 32 vCPUs (AMD EPYC).", "r²SCAN relaxation, in the large cell, 2 runs: 6 to 9 s each on one H100."]}